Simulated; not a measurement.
{"material": "amorphous SiO₂/largely crystalline HfO₂ with an oxide layer of 50% Al and 50% Ca, at 3.6×10¹⁴ cations/cm²", "family": "thinner and thicker dipole layers between amorphous silica and largely crystalline hafnia", "design": {"dopant": "Al", "codopant": "Ca", "share": 50, "cations": 4}, "added_cations_1e14_per_cm2": {"Al": 1.81, "Ca": 1.81}, "method": "Learned potentials made this structure. NEP89 quenched the two films, and PET-MAD relaxed them, and then, with every mass set to 25 u, melted the middle of the stack at 5000 K, held it at 3200 K for 4.5 ps, cooled it to 1400 K in 9 ps and then to 100 K, and relaxed it. r²SCAN at 500 eV (PAW, Γ point, dipole correction) then relaxed it for up to 12 steps, towards 0.12 eV/Å. Atoms tagged 0 stayed where the potentials put them, and those tagged 2 moved as one body. The undoped stacks' and crystalline oxides' values were calculated beforehand in the DFT code, with the same PAW files. A threshold shift is the vacuum step of a blank, which is the same stack with a layer of HfO₂, less this stack's. The blank's layer has as many cations as this one. What HSE06 adds to the blank is taken from a blank with eight. No cell was tested for whether bonds still join the silica to the hafnia.", "check_against_measurements": "At this dose the method failed its check. With La, Al and Y, mean shifts from the blank were 0.165 V off, where predicting no shift gives 0.166, though the three came out in the measured order. From the stack with no layer, which wasn't the check's zero, they were 0.05 V off. The measured values were interpolated or scaled from other doses, and the other elements and quantities are unchecked at this one. Measured with Al alone, in other stacks: +40 mV for each 10¹⁴/cm² (Suarez-Segovia et al., IEEE Electron Device Letters), and +0.12 V for 0.56 nm of its oxide (Zheng et al., IEEE Transactions on Electron Devices, 2022). No measured shift was compared for Ca.", "limits": "There is no silicon channel, gate metal or fixed charge, and the layer was put at the interface by hand. The potentials have no explicit long-range electrostatics. PET-MAD's energies favour large dipoles more than r²SCAN's do, so it probably exaggerates differences between layers. The slab's free faces can set its gap. The melt's height is fixed by an assumed volume for each oxide, which the added thickness mostly repeats.", "note": "This is one small glass. Its step scatters from glass to glass by 0.6 to 1.2 V, depending on the layer, so only the mean of many is a prediction. A state's shares are as the DFT code divides it among the atoms, and another division would give other shares.", "zero_of_the_shifts": "The blank only adds HfO₂ to HfO₂, which should shift nothing, yet its vacuum step lies 0.21 ± 0.05 V from that of the stack with no layer, for an unknown cause. So the zero of these shifts is unsure by about that much, and those from the blank were mostly more negative than the measured ones.", "threshold_shift_of_all_cells_V": {"mean": -0.305, "standard_error": 0.076, "cells": 128, "mean_from_the_stack_with_no_layer": -0.091}, "r2SCAN": {"vacuum_step_hafnia_less_silica_eV": -1.373, "slab_gap_eV": 3.494, "highest_filled_state_shares": {"Si": 0.05, "O": 0.94, "Hf": 0.0, "Ca": 0.01, "Al": 0.0}, "lowest_empty_state_shares": {"Si": 0.01, "O": 0.5, "Hf": 0.47, "Ca": 0.02, "Al": 0.01}, "threshold_shift_V": 0.685, "largest_force_left_eV_per_angstrom": 0.116, "dopants": {"Al": {"effective_coordination_number": 3.92, "oxygen_bond_angstrom": 1.773, "share_of_its_oxygens_on_Si": 0.25, "share_of_its_oxygens_on_Hf": 0.88}, "Ca": {"effective_coordination_number": 4.62, "oxygen_bond_angstrom": 2.352, "share_of_its_oxygens_on_Si": 0.64, "share_of_its_oxygens_on_Hf": 0.64}}, "Si_O_Si_bridges": 41, "oxygens_on_one_Si": 14, "O_O_bonds": 0}, "structure_from_the_learned_potentials": {"cell_angstrom": [10.5, 10.5, 28.0], "elements": "Si O O O O O O O O O Si O Si O O Si Si Si O O O O Si O O O O O Si O O Si O O O Si Si O O O O O O O O Si O Si O O Si Si Si O Si Si Si Si O O Si O O Si O O O Si O O Si O O O Hf Hf Hf O O Hf Hf O O O O Hf O O O Hf O O Hf O O O Hf O O Hf Hf Hf O Hf O O O O Hf O Hf O O O Hf Hf O O O O Hf O Hf O Hf O O O O Hf O O O O O O O Hf O O O O Hf Hf O O O O Ca Al Ca O Al", "tags": "101111111000101100001001001001001111110001001000101111111000110011000111211211111111222211121212121221211221222221112122212122121222112111211222111111111", "positions_angstrom": [[6.07, 4.067, 11.949], [1.604, 3.578, 8.82], [5.343, 0.563, 10.861], [1.765, 2.843, 11.352], [7.214, 5.125, 12.084], [7.93, 0.375, 11.94], [8.689, 1.715, 9.911], [5.077, 4.032, 10.637], [4.222, 8.816, 10.509], [5.848, 6.997, 9.183], [1.526, 3.075, 7.287], [8.261, 9.441, 5.556], [6.379, 1.046, 11.999], [1.726, 1.472, 7.222], [9.224, 6.514, 17.605], [9.928, 6.452, 10.341], [8.939, 3.014, 6.202], [4.393, 4.19, 7.229], [9.164, 0.213, 7.679], [5.529, 4.785, 6.171], [2.823, 0.687, 10.2], [5.599, 0.946, 6.385], [9.341, 0.075, 6.061], [10.094, 9.451, 12.919], [7.541, 5.536, 7.74], [2.897, 3.779, 6.624], [1.99, 0.276, 12.646], [0.413, 10.182, 5.8], [8.28, 0.438, 9.0], [9.74, 7.028, 11.845], [4.138, 5.215, 8.462], [7.196, 8.347, 6.188], [0.03, 4.926, 10.537], [6.669, 8.278, 11.433], [9.284, 9.58, 9.696], [9.187, 1.564, 11.474], [0.394, 8.991, 9.383], [5.107, 4.051, 13.279], [1.435, 9.415, 8.04], [3.192, 10.084, 6.151], [8.231, 4.339, 5.499], [9.376, 2.755, 12.474], [5.116, 2.912, 7.925], [6.744, 0.899, 8.714], [8.402, 6.522, 9.843], [7.1, 5.345, 6.181], [7.702, 2.66, 7.226], [7.386, 6.855, 8.684], [1.21, 9.056, 10.823], [7.171, 6.848, 5.5], [1.439, 4.092, 10.331], [4.138, 5.232, 10.125], [1.707, 1.216, 11.273], [6.711, 2.581, 11.828], [4.204, 10.333, 9.968], [7.998, 8.139, 15.253], [5.393, 7.694, 10.632], [1.708, 10.411, 6.783], [7.702, 8.119, 7.718], [9.097, 1.572, 5.41], [4.474, 4.205, 14.722], [0.3, 6.011, 15.03], [4.488, 10.1, 8.38], [6.295, 1.896, 7.523], [0.245, 7.358, 9.26], [0.152, 0.902, 11.058], [5.653, 8.899, 6.206], [4.717, 10.113, 6.771], [10.487, 3.394, 6.713], [2.588, 5.159, 10.584], [1.121, 9.264, 12.46], [4.568, 6.429, 11.165], [4.672, 5.935, 22.589], [8.933, 9.379, 18.46], [5.052, 9.326, 17.244], [6.11, 9.438, 21.063], [2.029, 6.914, 15.007], [3.459, 5.469, 14.769], [5.597, 4.397, 16.0], [7.745, 0.716, 18.36], [2.404, 7.554, 18.37], [0.957, 6.06, 19.028], [3.935, 3.757, 17.872], [6.391, 6.161, 18.766], [2.23, 5.937, 22.538], [0.86, 2.437, 21.058], [9.922, 9.436, 22.589], [4.996, 0.688, 20.772], [9.057, 2.157, 18.869], [5.183, 2.416, 17.008], [1.248, 0.703, 16.914], [10.244, 7.687, 20.775], [8.391, 8.475, 12.477], [4.997, 7.686, 20.776], [1.602, 8.358, 16.509], [10.246, 4.188, 20.773], [10.421, 9.564, 17.063], [2.23, 2.437, 22.531], [4.764, 9.652, 15.285], [8.776, 4.185, 22.166], [6.113, 2.436, 21.068], [4.94, 5.682, 17.57], [9.922, 5.936, 22.589], [7.881, 7.62, 18.447], [9.462, 8.493, 15.773], [4.996, 4.185, 20.775], [2.271, 0.684, 20.576], [1.994, 5.95, 16.938], [0.861, 5.938, 21.063], [2.23, 9.44, 22.536], [3.524, 4.184, 22.164], [7.481, 2.439, 22.545], [7.524, 4.182, 20.582], [6.248, 2.174, 18.69], [2.122, 4.438, 18.491], [10.387, 2.206, 17.517], [7.523, 0.692, 20.582], [1.462, 2.396, 18.873], [7.523, 7.686, 20.581], [4.671, 9.436, 22.587], [3.524, 0.685, 22.161], [9.2, 0.754, 16.735], [6.11, 5.935, 21.065], [5.672, 0.823, 13.446], [3.525, 7.685, 22.165], [7.48, 9.44, 22.536], [6.965, 8.017, 16.546], [2.274, 4.188, 20.577], [1.091, 9.392, 18.871], [8.775, 7.686, 22.165], [9.924, 2.435, 22.586], [10.244, 0.686, 20.771], [8.111, 7.1, 14.02], [3.556, 5.95, 18.983], [4.671, 2.434, 22.59], [4.006, 0.814, 17.307], [7.516, 9.422, 14.321], [2.462, 0.446, 18.54], [7.481, 5.938, 22.538], [0.335, 4.069, 17.137], [6.4, 9.482, 18.787], [2.273, 7.686, 20.581], [0.861, 9.437, 21.061], [8.776, 0.686, 22.166], [6.499, 0.748, 16.454], [3.602, 9.255, 18.661], [1.91, 8.232, 13.442], [3.964, 2.704, 15.203], [9.125, 4.966, 13.023], [0.106, 5.786, 16.806], [3.32, 0.668, 14.492], [4.242, 7.458, 16.997], [6.25, 10.478, 14.834]]}, "structure_after_r2SCAN": {"cell_angstrom": [10.5, 10.5, 28.0], "elements": "Si O O O O O O O O O Si O Si O O Si Si Si O O O O Si O O O O O Si O O Si O O O Si Si O O O O O O O O Si O Si O O Si Si Si O Si Si Si Si O O Si O O Si O O O Si O O Si O O O Hf Hf Hf O O Hf Hf O O O O Hf O O O Hf O O Hf O O O Hf O O Hf Hf Hf O Hf O O O O Hf O Hf O O O Hf Hf O O O O Hf O Hf O Hf O O O O Hf O O O O O O O Hf O O O O Hf Hf O O O O Ca Al Ca O Al", "tags": "101111111000101100001001001001001111110001001000101111111000110011000111211211111111222211121212121221211221222221112122212122121222112111211222111111111", "positions_angstrom": [[6.158, 4.012, 11.764], [1.604, 3.578, 8.82], [5.379, 0.49, 10.826], [1.788, 2.858, 11.356], [7.287, 5.082, 11.839], [7.999, 0.352, 11.802], [8.762, 1.744, 9.829], [5.053, 4.004, 10.558], [4.172, 8.789, 10.496], [5.848, 6.997, 9.183], [1.526, 3.075, 7.287], [8.261, 9.441, 5.556], [6.451, 1.044, 11.883], [1.726, 1.472, 7.222], [9.119, 6.303, 17.299], [9.97, 6.458, 10.272], [8.939, 3.014, 6.202], [4.393, 4.19, 7.229], [9.164, 0.213, 7.679], [5.529, 4.785, 6.171], [2.861, 0.713, 10.189], [5.599, 0.946, 6.385], [9.341, 0.075, 6.061], [10.128, 9.463, 12.886], [7.541, 5.536, 7.74], [2.897, 3.779, 6.624], [1.99, 0.264, 12.608], [0.413, 10.182, 5.8], [8.28, 0.438, 9.0], [9.838, 7.074, 11.757], [4.138, 5.215, 8.462], [7.196, 8.347, 6.188], [0.035, 4.922, 10.503], [6.662, 8.323, 11.343], [9.282, 9.555, 9.706], [9.233, 1.572, 11.394], [0.406, 8.982, 9.347], [5.26, 3.939, 13.133], [1.435, 9.415, 8.04], [3.192, 10.084, 6.151], [8.231, 4.339, 5.499], [9.411, 2.72, 12.446], [5.116, 2.912, 7.925], [6.744, 0.899, 8.714], [8.437, 6.567, 9.819], [7.1, 5.345, 6.181], [7.702, 2.66, 7.226], [7.386, 6.855, 8.684], [1.234, 9.051, 10.77], [7.171, 6.848, 5.5], [1.452, 4.093, 10.325], [4.134, 5.235, 10.112], [1.741, 1.228, 11.253], [6.807, 2.544, 11.548], [4.206, 10.31, 9.96], [7.878, 7.985, 14.987], [5.374, 7.697, 10.612], [1.708, 10.411, 6.783], [7.702, 8.119, 7.718], [9.097, 1.572, 5.41], [4.538, 3.988, 14.527], [0.325, 5.88, 14.724], [4.488, 10.1, 8.38], [6.295, 1.896, 7.523], [0.277, 7.351, 9.181], [0.198, 0.918, 10.984], [5.653, 8.899, 6.206], [4.717, 10.113, 6.771], [10.487, 3.394, 6.713], [2.584, 5.178, 10.585], [1.143, 9.252, 12.398], [4.583, 6.416, 11.164], [4.548, 5.718, 22.287], [8.808, 9.156, 18.196], [4.945, 9.144, 16.973], [5.987, 9.221, 20.76], [2.068, 6.758, 14.802], [3.588, 5.296, 14.697], [5.651, 4.107, 15.825], [7.654, 0.491, 18.105], [2.304, 7.357, 18.112], [0.842, 5.85, 18.719], [3.811, 3.558, 17.576], [6.23, 5.976, 18.416], [2.107, 5.72, 22.235], [0.737, 2.22, 20.755], [9.799, 9.22, 22.286], [4.872, 0.471, 20.469], [8.953, 1.969, 18.544], [5.132, 2.235, 16.802], [1.168, 0.496, 16.552], [10.121, 7.47, 20.472], [8.435, 8.511, 12.285], [4.873, 7.469, 20.473], [1.483, 8.146, 16.275], [10.123, 3.971, 20.471], [10.292, 9.359, 16.792], [2.107, 2.221, 22.228], [4.675, 9.551, 15.022], [8.653, 3.969, 21.864], [5.99, 2.22, 20.765], [4.775, 5.506, 17.208], [9.799, 5.72, 22.286], [7.757, 7.386, 18.147], [9.344, 8.264, 15.543], [4.872, 3.969, 20.472], [2.148, 0.468, 20.273], [1.927, 5.74, 16.668], [0.738, 5.721, 20.76], [2.107, 9.224, 22.233], [3.4, 3.968, 21.861], [7.358, 2.223, 22.242], [7.4, 3.966, 20.28], [6.135, 1.965, 18.488], [2.009, 4.223, 18.193], [10.261, 2.025, 17.175], [7.4, 0.475, 20.28], [1.307, 2.178, 18.557], [7.399, 7.47, 20.279], [4.548, 9.219, 22.284], [3.401, 0.468, 21.858], [9.092, 0.525, 16.461], [5.987, 5.719, 20.762], [5.83, 0.932, 13.348], [3.402, 7.468, 21.862], [7.357, 9.223, 22.233], [6.834, 7.834, 16.264], [2.15, 3.972, 20.274], [0.962, 9.217, 18.586], [8.652, 7.469, 21.862], [9.801, 2.219, 22.284], [10.121, 0.469, 20.468], [8.036, 7.006, 13.729], [3.459, 5.743, 18.685], [4.548, 2.217, 22.287], [3.88, 0.652, 17.039], [7.456, 9.324, 14.121], [2.331, 0.25, 18.247], [7.358, 5.721, 22.235], [0.227, 3.886, 16.8], [6.279, 9.255, 18.52], [2.15, 7.47, 20.278], [0.737, 9.22, 20.759], [8.653, 0.47, 21.863], [6.407, 0.536, 16.288], [3.48, 9.073, 18.374], [1.949, 8.21, 13.354], [3.935, 2.518, 14.952], [9.174, 4.975, 12.878], [0.035, 5.621, 16.5], [2.948, 0.489, 14.701], [4.082, 7.305, 16.669], [6.171, 10.378, 14.619]]}, "run_times": ["melt and quench of 2 cells with the learned potential PET-MAD, 64 runs (153 atoms): 3,004 to 7,152 s each on 4 vCPUs (AMD EPYC).", "r²SCAN relaxation, 128 runs (153 atoms): 80 to 699 s each on 16 vCPUs (AMD EPYC, Intel Xeon).", "HSE06 single point, 4 runs (153 atoms): 375 to 753 s each on 16 vCPUs (AMD EPYC, Intel Xeon)."]}